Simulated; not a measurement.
{"formula": "Ta2CoP", "space_group": "P2_1/m", "property": "magnetic ordering temperature, exchange couplings and magnons", "method": {"name": "r²SCAN linear response, with a classical Monte Carlo", "program": "The DFT code and UppASD 6.0.2"}, "notes": ["The spins are turned slightly, with all the electrons free to relax, and the energy is mapped on E = −Σ J e·e over pairs of unit vectors, so a positive J favours parallel spins.", "The Curie–Weiss temperature is much rougher than an ordering temperature, and can have the wrong sign where couplings compete.", "A coupling's neighbours are the number of such pairs that an atom of its first site has, on average.", "The values leave out spin–orbit coupling.", "The remaining notes are on the crystal's structure and ground state.", "r²SCAN puts the magnetic metals Cr, Fe and Co too low in energy beside many of their compounds, so one that has been made can seem unstable, most of all where that element is among its competing phases."], "caution": "Some of these results are doubtful; see the notes after them.", "structure": {"cell": {"a": 4.935, "b": 3.489, "c": 7.046, "beta": 110.25}, "sites": [["Ta", "2e", 0.2248, 0.25, 0.4257], ["Ta", "2e", 0.7273, 0.25, 0.9258], ["Co", "2e", 0.1456, 0.25, 0.7921], ["P", "2e", 0.6425, 0.25, 0.2869]], "relaxed_in": "r²SCAN", "starting_structure": "a calculated one, made by putting other elements into a structure from the Materials Project or the Crystallography Open Database and relaxing it with the learned potential PET-OMat"}, "values": {"curie_temperature_K": 62, "mean_field_temperature_K": 84, "curie_weiss_temperature_K": 84, "model_keeps_the_order": true, "magnon_bandwidth_meV": 140, "mean_spins_with_what_they_induce_μB": {"Co": 0.47}, "chief_couplings": [{"pair": "Co–Co", "distance_Å": 3.49, "neighbours": 2, "J_meV": 1.33}, {"pair": "Co–Co", "distance_Å": 4.08, "neighbours": 2, "J_meV": 3.97}, {"pair": "Co–Co", "distance_Å": 4.09, "neighbours": 2, "J_meV": 2.34}, {"pair": "Co–Co", "distance_Å": 4.24, "neighbours": 2, "J_meV": 1.72}, {"pair": "Co–Co", "distance_Å": 4.93, "neighbours": 2, "J_meV": 1.6}, {"pair": "Co–Co", "distance_Å": 6.5, "neighbours": 2, "J_meV": -0.64}, {"pair": "Co–Co", "distance_Å": 6.5, "neighbours": 2, "J_meV": 0.52}, {"pair": "Co–Co", "distance_Å": 6.5, "neighbours": 2, "J_meV": -0.18}]}, "ground_state": {"method": "r²SCAN", "program": "dft", "energy_above_hull_meV_per_atom": 21, "magnetic_order": "ferromagnetic", "kind_of_order_is_decided_in_this_method": false}, "notes_on_the_results": {"notes": ["In this calculation it is a metal.", "All of one atom's couplings add up to: Co +21.8 meV. The model fades them out between 12 and 24 Å, and each sum is of the faded ones, though the chief couplings are given whole.", "In the model this order is stable against every small turn, so no spiral, canting or other order lies lower. But the DFT code, with all the couplings that its k-mesh gives and none faded out, warned that the order is unstable. So it is doubtful that the order holds, though the model keeps it.", "Moments this small change their size as they turn, which the model leaves out, so the temperatures may be wrong by a factor of two or more. Couplings that oppose this order cancel 32% of those that favour it. The Monte Carlo's figure is sensitive to errors in that share.", "The magnons are from linear spin-wave theory without anisotropy, and the stiffness D of ħω = Dq² is 222 meV Å², the geometric mean of three principal values that run from 88 to 450. That is an exchange stiffness A of 0.74 pJ/m. But the long waves depend too much on distant couplings for that to be given as a value. The higher magnons would be broadened by the electrons' spin flips. The model holds these small moments at a fixed size, so its magnons may be far off.", "The response is on a k-mesh of 768 points, with a smearing of 0.1 eV.", "A metal's distant couplings converge slowly. In our test on 142 metals of up to 16 atoms, by the force theorem, a k-mesh 1.5 times as fine, with the couplings faded out by 36 Å, changed the mean-field temperature by a median 1%. It changed those stiffnesses and magnon speeds that we would give as values by a median 3%, and one in ten by over 14%, and it reversed the order's stability against small turns in 9 of the metals.", "The remaining notes are on the crystal's structure and ground state.", "The magnetic order is undecided, since the lowest states are too close to rank with confidence. DFT often gives a metal weak moments that the real one lacks, so this one's may not be real."]}, "run_times": {"this_property": ["r²SCAN single point (8 atoms, 120 k-points, spin-polarised, light settings): 9 s on 4 vCPUs (AMD EPYC).", "r²SCAN single point with exchange couplings (8 atoms, 768 k-points, spin-polarised): 7.2 min on 8 vCPUs (Intel Xeon).", "UppASD, classical Heisenberg Monte Carlo temperature scan with the model's ground state and spin waves (2 spins and 1,018 couplings per cell, supercells of some thousands of spins): 6.9 min on 2 vCPUs (AMD EPYC).", "Together these used 72 vCPU-minutes."]}}